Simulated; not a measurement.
{"formula": "GdH2Cl", "space_group": "R-3m", "property": "magnetic ground state among collinear orders", "method": {"name": "r²SCAN+rVV10", "program": "dft", "known_error": "On compounds whose moments are Gd's in our tests, it told rightly whether a magnet has a net moment or is an antiferromagnet in 74 of 88, and gave a net moment to 14 of the 68 antiferromagnets. Its competing phases and elements may have used any of our builds. Put on one zero, their energies agreed within 0.13 meV per atom in nine of ten, but about one magnetic run in fifty ended in another state."}, "notes": ["The moments are spins alone, and a site's is that within a sphere whose radius is about 0.4 of its atom's shortest bond.", "The gap in r²SCAN+rVV10 is typically 20 to 30% too narrow, by our tests."], "caution": "Some of these results are doubtful; see the notes after them.", "values": {"magnetic_order": "antiferromagnetic", "kind_of_order_is_decided_in_this_method": true, "net_moment_μB_per_formula_unit": 0.0, "site_moments_μB": {"Gd": [6.82, -6.82]}, "list_of_orders": [{"order": "the ground state's order (spins opposed in 2/3 of the Gd–Gd pairs at 3.74 Å, 2/3 at 3.92 Å, none at 5.42 Å, 2/3 at 6.48 Å and none at 6.51 Å)", "energy_meV_per_magnetic_atom": -4.2}, {"order": "spins opposed in 2/3 of the Gd–Gd pairs at 3.74 Å, 2/3 at 3.92 Å, none at 5.42 Å, 2/3 at 6.48 Å and all at 6.51 Å", "energy_meV_per_magnetic_atom": -4.2}, {"order": "spins opposed in 2/3 of the Gd–Gd pairs at 3.74 Å, 2/3 at 3.92 Å, 1/3 at 5.42 Å, 1/3 at 6.48 Å and none at 6.51 Å", "energy_meV_per_magnetic_atom": -4.1}, {"order": "spins opposed in 2/3 of the Gd–Gd pairs at 3.74 Å, 1/3 at 3.92 Å, all at 5.42 Å, 2/3 at 6.48 Å and all at 6.51 Å", "energy_meV_per_magnetic_atom": -3.8}, {"order": "parallel spins", "energy_meV_per_magnetic_atom": 0}]}, "structure": {"cell": {"a": 3.743, "c": 29.326}, "sites": [["Gd", "6c", 0, 0, 0.1109], ["H", "6c", 0, 0, 0.1874], ["H", "6c", 0, 0, 0.4522], ["Cl", "6c", 0, 0, 0.2829]], "relaxed_in": "r²SCAN+rVV10", "starting_structure": "a calculated one, made by putting other elements into a structure from the Materials Project or the Crystallography Open Database and relaxing it with the learned potential PET-OMat"}, "ground_state": {"method": "r²SCAN+rVV10", "program": "dft", "energy_above_hull_meV_per_atom": 0}, "notes_on_the_results": {"notes": ["By their coarse meshes of k-points, the list's energies can be several meV off.", "Spins are opposed in 2/3 of the Gd–Gd pairs at 3.74 Å and in 2/3 at 3.92 Å. The spins form alternating (110) layers, 1.9 Å apart.", "This is the lowest state found from nine collinear starts. The list's distances and energies, per Gd, are from rougher runs with fewer k-points, on the structure relaxed from parallel spins. With the full k-points, and relaxed only where that promised a gain, this state lies 3.9 meV per Gd below parallel spins. Relaxing this order promised next to no gain, so its structure is the one to which the parallel start relaxed. The list leaves out further states, from −3.8 up."]}}